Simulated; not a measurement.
{"formula": "Y6PtSe3S2", "space_group": "C2/m", "property": "relaxed structure and formation energy", "method": {"name": "r²SCAN", "program": "dft", "known_error": "On compounds other than oxides and halides in our tests, it missed measured formation enthalpies by 0.06 eV per atom and volumes by 1.6% on average. Its competing phases and elements may have used any of our builds. Put on one zero, their energies agreed within 0.13 meV per atom in nine of ten, but about one magnetic run in fifty ended in another state."}, "notes": ["A learned potential took the relaxation's first steps, and DFT finished it. No distortion of lower symmetry was looked for, except any that an order of spins or orbitals brings, so the crystal may be unstable against one.", "The values with spin–orbit coupling rest on a further run, with no atom moved. All the others leave it out.", "The hull is built from a list of measured and predicted phases of these elements, in the same method. Most of those were relaxed by a learned potential and then loosely by DFT, which in a few left the potential's cell as it was.", "In our tests the cohesive energies of 22 transition metals missed by 0.4 eV per atom on average, and a compound carries its elements' errors in proportion.", "The states at the Fermi level are averaged over about 0.1 eV.", "A label such as Y1 counts that element's sites, in the structure's order.", "The formation energy is relative to hcp Y (ferromagnetic in r²SCAN, unlike the real metal; the moments lower that metal by about 40 meV per Y atom), fcc Pt, trigonal Se and orthorhombic S₈.", "Our list of phases has no other structure of this formula, so none was compared."], "values": {"formation_energy_eV_per_atom": -2.003, "energy_above_hull_meV_per_atom": 14, "cohesive_energy_eV_per_atom": 5.66, "band_gap_eV": 0.0, "states_at_fermi_level_per_eV_per_atom": 0.45, "unenhanced_sommerfeld_coefficient_mJ_per_K2_per_mol_of_atoms": 1.07, "density_g_per_cm3": 6.11, "volume_Å3_per_atom": 23.33, "magnetic_order": "none", "formation_energy_with_spin_orbit_eV_per_atom": -2.002, "band_gap_with_spin_orbit_eV": 0.0, "states_at_fermi_level_with_spin_orbit_per_eV_per_atom": 0.4, "dimensions_of_bonding": 3, "is_polar": false, "nearest_neighbours_Å": {"Y–Pt": 2.76, "Y–S": 2.76, "Y–Se": 2.88}, "neighbours": {"Y1": "2 S at 2.80 Å, 1 Pt at 2.82 Å and 3 Se (1 at 2.88 and 2 at 2.95 Å)", "Y2": "3 S (2 at 2.76 and 1 at 2.77 Å) and 3 Se (2 at 2.90 and 1 at 2.94 Å) [YS₃Se₃ octahedron]", "Y3": "2 Pt at 2.76 Å, 1 S at 2.87 Å and 3 Se (2 at 2.94 and 1 at 2.97 Å)", "Pt": "6 Y (4 at 2.76 and 2 at 2.82 Å) [octahedron]", "Se1 and Se2": "6 Y at 2.88 to 2.97 Å", "S": "6 Y at 2.76 to 2.87 Å"}, "shortest_distances_of_other_pairs_Å": {"Y–Y": 3.84, "Pt–Pt": 3.97}, "lowest_mixture_of_other_formulas": [{"formula": "Y6PtSe5", "space_group": "C2/m", "share_of_atoms": 0.6, "formation_energy_eV_per_atom": -1.953, "structure_is_from": "Alexandria"}, {"formula": "YS", "space_group": "Fm-3m", "share_of_atoms": 0.333, "formation_energy_eV_per_atom": -2.264, "structure_is_from": "the Materials Project"}, {"formula": "YPt", "space_group": "Pnma", "share_of_atoms": 0.067, "formation_energy_eV_per_atom": -1.351, "structure_is_from": "the Materials Project"}], "energy_above_that_mixture_meV_per_atom": 14}, "structure": {"cell": {"a": 17.741, "b": 3.974, "c": 8.176, "beta": 103.77}, "sites": [["Y", "4i", 0.1635, 0, 0.0931], ["Y", "4i", 0.1702, 0, 0.5724], ["Y", "4i", 0.4974, 0, 0.7639], ["Pt", "2a", 0, 0, 0], ["Se", "2c", 0, 0, 0.5], ["Se", "4i", 0.3306, 0, 0.1697], ["S", "4i", 0.3309, 0, 0.6627]], "relaxed_in": "r²SCAN", "before_relaxation": {"source": "a calculated one from the Alexandria database", "space_group": "C2/m", "cell": {"a": 17.78, "b": 3.978, "c": 8.22, "beta": 103.77}, "sites": [["Y", "4i", 0.1643, 0, 0.0948], ["Y", "4i", 0.1707, 0, 0.572], ["Y", "4i", 0.4969, 0, 0.7607], ["Pt", "2a", 0, 0, 0], ["Se", "2c", 0, 0, 0.5], ["Se", "4i", 0.3313, 0, 0.1692], ["S", "4i", 0.3315, 0, 0.6634]]}}, "notes_on_the_results": {"notes": ["Through its 3 Se and 2 S, Y1 shares edges with 8 Y, and corners with 9 Y (Y–S/Se–Y 85 to 178°). Through its 3 Se and 3 S, Y2 shares edges with 12 Y, and corners with 6 Y (Y–S/Se–Y 178 to 180°). Through its 3 Se and 1 S, Y3 shares edges with 5 Y, and corners with 10 Y (Y–S/Se–Y 85 to 180°). That count leaves out Pt.", "No lower state came from starting with parallel or opposed spins. The first, coarse run had moments, which died in the relaxation."]}, "run_times": {"relaxation_and_ground_state": ["The learned potential PET-MAD, first guess at the structure, which DFT may not use (12 atoms): 18 s on 4 vCPUs (Intel Xeon).", "r²SCAN single point, 2 runs (12 atoms): 16 s (135 k-points, light settings) and 37 s (36 k-points, spin-polarised) on 4 vCPUs (AMD EPYC).", "r²SCAN single point, 11 runs (12 atoms): from 10 s to 36 s (both of those: 135 k-points, spin-polarised, light settings) on 16 vCPUs (AMD EPYC), summing to 2.7 min.", "r²SCAN relaxation, 2 runs (12 atoms, 160 k-points, spin-polarised, 5 steps): 34 to 38 s each on 16 vCPUs.", "r²SCAN single point with band energies (12 atoms, 160 k-points, bands at 225 k-points): 22 s on 16 vCPUs (AMD EPYC).", "r²SCAN single point with density of states (12 atoms, 80 k-points, 640-point k-mesh for the density of states): 13 s on 16 vCPUs (AMD EPYC).", "r²SCAN+SOC single point with density of states (12 atoms, 80 k-points, 640-point k-mesh for the density of states): 48 s on 16 vCPUs (AMD EPYC).", "Together these used 89 vCPU-minutes."]}}